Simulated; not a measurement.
{"formula": "LaPd3Sb2", "space_group": "C2/m", "property": "orbital make-up of the electronic states", "method": {"name": "r²SCAN, with Löwdin's projections of the states", "program": "our DFT code", "known_error": "In our tests on 61 crystals, our DFT code and VASP agreed within 0.05 eV on a centre and 1 point on a share nine times in ten, but another choice of orbitals often changes a share by 10 to 60% of itself, and typically moves a centre by 0.1 eV, or by 0.3 for an early metal's d and 0.7 for a metal's p."}, "notes": ["Our DFT code projects the states on free atoms' orbitals, made orthogonal by Löwdin's method, and our own script averages over energy, so counts and shares are approximate.", "A shell's centre is the mean energy of the middle 80% of its filled states, over all its element's atoms, and its marks are the means around their 10% and 90% points. Its count includes its share of the bonds, so a formally empty shell has one too.", "Energies are from the Fermi level, and states are counted down to −12 eV, or −17 for La 5d, Sb 5s and Sb 5p. A shell may have gaps between its marks, so its centre is a mean and needn't be a level. Weight in a distant band can pull a mark far out, and the centre too.", "Densities of states are of both spins, and are converged to about 5%, except beside narrow peaks and in dips. Those at the Fermi level are averaged over about 0.1 eV, so beside a steep edge they take in its tail.", "The rest of the states lies in shells that aren't named, such as most elements' outer s, or in no orbital, as between the atoms. Most metals' empty p shells aren't projected on, so their neighbours' counts and shares take in part of that weight.", "The d shell of La is wide enough to take in part of the neighbours' states, so its weight in the filled states and at the Fermi level can be too high.", "The f shell of La is empty in the free atom, so its count is mixed in from other states, and its weight in the filled states and at the Fermi level depends much on the projection.", "These states are calculated without spin–orbit coupling, which would split Sb 5p."], "values": {"filled_shells": {"La 5d": {"electrons_per_atom": 2.1, "centre_eV": -2.54, "lower_mark_eV": null, "upper_mark_eV": -0.4}, "La 4f": {"electrons_per_atom": 0.2, "centre_eV": -1.82, "lower_mark_eV": -4.8, "upper_mark_eV": -0.2}, "Pd 4d": {"electrons_per_atom": 9.4, "centre_eV": -3.13, "lower_mark_eV": -4.8, "upper_mark_eV": -1.5}, "Sb 5s": {"electrons_per_atom": 1.5, "centre_eV": -10.06, "lower_mark_eV": -11.2, "upper_mark_eV": -5.0}, "Sb 5p": {"electrons_per_atom": 3.5, "centre_eV": -3.57, "lower_mark_eV": -5.7, "upper_mark_eV": -0.7}}, "states_at_the_fermi_level_per_eV_per_atom": 0.39, "mean_states_per_eV_per_atom_in_ranges_from_the_fermi_level": {"−1.5 to 0 eV": 0.58, "−0.3 to 0 eV": 0.48, "0 to 0.3 eV": 0.36, "0 to 1.5 eV": 0.39}, "shares_at_the_fermi_level_percent": {"Pd 4d": 33, "Sb 5p": 32, "La 5d": 22, "La 4f": 3, "Sb 5s": 2, "the rest": 7}, "states_at_the_fermi_level_per_eV_per_atom_of_its_element": {"La 5d": 0.52, "La 4f": 0.076, "Pd 4d": 0.26, "Sb 5s": 0.021, "Sb 5p": 0.38}}, "structure": {"cell": {"a": 17.516, "b": 4.376, "c": 10.426, "beta": 106.4}, "sites": [["La", "2a", 0, 0, 0], ["La", "4i", 0.1586, 0, 0.7067], ["Pd", "2d", 0, 0.5, 0.5], ["Pd", "4i", 0.0472, 0, 0.3439], ["Pd", "4i", 0.2154, 0, 0.3839], ["Pd", "4i", 0.3319, 0, 0.0409], ["Pd", "4i", 0.3753, 0, 0.8035], ["Sb", "4i", 0.1991, 0, 0.1187], ["Sb", "4i", 0.3585, 0, 0.5449], ["Sb", "4i", 0.4697, 0, 0.2246]], "relaxed_in": "r²SCAN", "starting_structure": "a calculated one from the Alexandria database"}, "ground_state": {"method": "r²SCAN", "program": "our DFT code", "energy_above_hull_meV_per_atom": 0, "magnetic_order": "none"}, "notes_on_the_results": {"notes": ["Part of La 5d lies far down, among the s bands, which pull its lower mark down to −7.3 eV, so that isn't given as a value.", "Within 1.5 eV of the Fermi level the density of states, per eV and atom and averaged over about 0.1 eV, is highest (0.66) at the lower end of that range. Within 1.5 eV of the Fermi level it is lowest (0.27) at +0.55 eV."]}, "run_times": {"this_property": ["Our DFT code, r²SCAN single point with density of states (18 atoms, 324 k-points, 1,792-point k-mesh for the density of states): 8.7 min on 16 vCPUs (Intel Xeon)."]}}